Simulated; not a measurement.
{"formula": "BaZn3(CO3)4", "space_group": "R32", "property": "electronic permittivity and Born charges", "method": {"name": "HSE06 perturbation theory, with the ions held, on the structure from r²SCAN", "program": "dft", "known_error": "In our tests of HSE06 on 19 crystals without moments, the electronic permittivity was typically 2% from the measured one, and at worst 35% too low."}, "notes": ["The indices and the reflectance, at normal incidence, hold well below the gap and above the vibrations, and the polarisability is by Clausius and Mossotti's relation. A single permittivity is a mean over directions, and the single index and the reflectance follow from the mean electronic permittivity. The principal indices are listed lowest first, and the birefringence is their spread.", "Tensors have x along a and y in the plane of a and b, and a Born tensor is that of the atom at its site's listed position, with a row for each direction of the field. An element's sites are numbered in the structure's order.", "The remaining notes are on the crystal's structure and ground state.", "The gap in r²SCAN is typically 20 to 30% too narrow, by our tests."], "caution": "Some of these results are doubtful; see the notes after them.", "values": {"electronic_permittivity": 2.93, "refractive_index": 1.71, "principal_refractive_indices": [1.593, 1.77, 1.77], "birefringence": 0.177, "reflectance_below_the_gap": 0.069, "electronic_polarisability_Å3_per_formula_unit": 20.6, "electronic_permittivity_tensor": [[3.13, 0, 0], [0, 3.13, 0], [0, 0, 2.54]], "born_charges_e": [{"site": "Ba", "mean": 2.69, "tensor": [[2.66, 0, 0], [0, 2.66, 0], [0, 0, 2.75]]}, {"site": "Zn", "mean": 2.6, "tensor": [[2.71, 0, 0], [0, 2.65, -0.03], [0, 0.05, 2.44]]}, {"site": "C1", "mean": 2.43, "tensor": [[3.5, 0, 0], [0, 3.5, 0], [0, 0, 0.31]]}, {"site": "C2", "mean": 2.32, "tensor": [[3.19, 0, 0], [0, 3.31, 0.59], [0, 0.5, 0.47]]}, {"site": "O1", "mean": -1.69, "tensor": [[-2.78, 0, 0], [0, -1.29, -0.15], [0, -0.11, -0.99]]}, {"site": "O2", "mean": -1.68, "tensor": [[-2.96, 0, 0], [0, -1.14, -0.26], [0, -0.15, -0.95]]}, {"site": "O3", "mean": -1.63, "tensor": [[-2.68, 0.06, -0.31], [0.01, -1.22, -0.26], [-0.32, -0.24, -1.0]]}]}, "structure": {"cell": {"a": 9.662, "c": 8.147}, "sites": [["Ba", "3a", 0, 0, 0], ["Zn", "9d", 0.5454, 0, 0], ["C", "3b", 0, 0, 0.5], ["C", "9e", 0.4519, 0, 0.5], ["O", "9e", 0.5874, 0, 0.5], ["O", "9e", 0.8661, 0, 0.5], ["O", "18f", 0.0093, 0.2131, 0.1995]], "relaxed_in": "r²SCAN", "starting_structure": "a calculated one from the Alexandria database"}, "ground_state": {"method": "r²SCAN", "program": "dft", "energy_above_hull_meV_per_atom": 55, "magnetic_order": "none"}, "notes_on_the_results": {"notes": ["The structure's stability wasn't tested in HSE06. In r²SCAN a vibration at Γ is imaginary, at 34i cm⁻¹."]}, "run_times": {"this_property": ["HSE06 single point (20 atoms, 3×3×3 k-mesh): 24 s on 16 vCPUs (Intel Xeon).", "HSE06 DFPT permittivity and Born charges with their ground state (20 atoms, 3×3×3 k-mesh, further k-points of its own for the field's response): 99 s on 16 vCPUs (Intel Xeon).", "Together these used 33 vCPU-minutes."]}}